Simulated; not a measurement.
{"formula": "TmWO4Cl", "space_group": "P-1", "property": "elastic stiffness", "method": {"name": "r²SCAN, from the stresses under strains of about 1% with the atoms relaxed, at 0 K", "program": "our DFT code", "known_error": "In our tests of r²SCAN on semiconductors and insulators without moments, the bulk modulus was typically 6% from the measured one (167 crystals), and the shear modulus 4%, mostly too high (57)."}, "notes": ["The constants are the independent ones, in Voigt's notation, with x along a and y in the plane of a and b.", "The first three moduli are a polycrystal's, as Hill's means of Reuss's and Voigt's bounds, and they give the sound speeds and the Debye temperature. The hydrostatic bulk modulus is a single crystal's, in the limit of zero pressure. The minimum conductivity is Cahill's estimate of what vibrations alone would carry in the same solid fully disordered, at high temperature, and isn't the crystal's.", "An elastically stable crystal can still have unstable vibrations.", "With 4f held in the core, any softening from those electrons' order or their response to a strain is left out. In our tests on 19 such crystals of trivalent lanthanides, eight of them elements, the bulk modulus was typically 4% from the measured one.", "The values leave out spin–orbit coupling.", "The remaining notes are on the crystal's structure and ground state.", "Tm is calculated as trivalent, with its 4f electrons held in the core, so their moment and levels are left out. Its PAW file is pslibrary's, regenerated with an added f projector that was set by agreement with VASP.", "Tm's empty 4f level may really lie below the conduction band, and narrow the gap.", "The gap in r²SCAN is usually too narrow, unless a real 4f level lies inside it.", "The ground state's values with spin–orbit coupling are our DFT code's without it, plus the changes that VASP finds in r²SCAN, since our DFT code can't add it with our PAW files that hold 4f electrons in the core."], "caution": "Some of these results are doubtful; see the notes after them.", "structure": {"cell": {"a": 5.904, "b": 6.513, "c": 6.859, "alpha": 73.71, "beta": 76.99, "gamma": 70.55}, "sites": [["Tm", "2i", 0.2419, 0.2024, 0.3687], ["W", "2i", 0.3817, 0.3553, 0.7646], ["O", "2i", 0.092, 0.5194, 0.6991], ["O", "2i", 0.3581, 0.2526, 0.0321], ["O", "2i", 0.4195, 0.4752, 0.3108], ["O", "2i", 0.4759, 0.1288, 0.631], ["Cl", "2i", -0.0005, 0.031, 0.7303]], "relaxed_in": "r²SCAN", "starting_structure": "a calculated one from the Materials Project"}, "values": {"bulk_modulus_GPa": 74.4, "shear_modulus_GPa": 28.0, "young_modulus_GPa": 74.5, "poisson_ratio": 0.33, "elastically_stable": true, "elastic_constants_GPa": {"C11": 110, "C12": 79.5, "C13": 46.3, "C22": 144, "C23": 49.8, "C33": 105, "C44": 32.0, "C55": 23.9, "C66": 44.9, "C14": -4.0, "C15": -6.7, "C16": 16.8, "C24": -3.7, "C25": 3.9, "C26": -15.7, "C34": -3.8, "C35": 5.8, "C36": 14.5, "C45": 6.8, "C46": 2.5, "C56": -9.1}, "density_g_per_cm3": 6.36, "hydrostatic_bulk_modulus_GPa": 70.0, "bulk_modulus_bounds_GPa": [70.0, 78.9], "shear_modulus_bounds_GPa": [23.5, 32.4], "universal_anisotropy_index": 2.0, "bulk_over_shear_modulus": 2.66, "young_moduli_along_x_y_z_GPa": [49.7, 62.5, 72.9], "linear_compressibilities_along_x_y_z_per_TPa": [6.37, 0.38, 7.54], "longitudinal_sound_speed_km_per_s": 4.19, "transverse_sound_speed_km_per_s": 2.1, "mean_sound_speed_km_per_s": 2.35, "debye_temperature_K": 273, "minimum_lattice_thermal_conductivity_W_per_m_K": 0.71}, "ground_state": {"method": "r²SCAN", "program": "our DFT code", "energy_above_hull_meV_per_atom": 0, "magnetic_order_without_4f_moments": "none"}, "notes_on_the_results": {"notes": ["The crystal is so anisotropic that its polycrystal's shear modulus, and what follows from that, is only a rough guide."]}, "run_times": {"this_property": ["Our DFT code, r²SCAN relaxation in a fixed cell for the elastic constants, 13 runs (14 atoms, 80 k-points): from 12 s (3 steps) to 26 s (6 steps) on 16 vCPUs, summing to 4.0 min."]}}